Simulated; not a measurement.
{"material": "amorphous SiO₂/largely crystalline HfO₂ with an oxide layer of 50% P and 50% Zr", "family": "dipole layers between amorphous silica and largely crystalline hafnia", "design": {"dopant": "Zr", "codopant": "P", "share": 50}, "added_cations_1e14_per_cm2": {"P": 3.63, "Zr": 3.63}, "method": "Learned potentials made this structure. NEP89 quenched the two films, and PET-MAD relaxed them, and then, with every mass set to 25 u, melted the middle of the stack at 5000 K, held it at 3200 K for 4.5 ps, cooled it to 1400 K in 9 ps and then to 100 K, and relaxed it. r²SCAN at 500 eV (PAW, Γ point, dipole correction) then relaxed it for up to 12 steps, towards 0.12 eV/Å. Atoms tagged 0 stayed where the potentials put them, and those tagged 2 moved as one body. The undoped stacks' and crystalline oxides' values were calculated beforehand in the DFT code, with the same PAW files. A threshold shift is the vacuum step of a blank, which is the same stack with a layer of HfO₂, less this stack's. In trials with P alone, no chain of bonds joined the silica to the hafnia in 3 of 16 cells. The shift of such a cell is that of two separate faces with the oxide between them, and not of a bonded gate stack.", "check_against_measurements": "This method missed its check: for six elements, differences between mean shifts were 0.32 V off, where 0.25 was allowed and predicting no change gives 0.44. That supports a large change's direction, and not its size. The other quantities are unchecked. No measured shift was compared for P. No measured shift was compared for Zr.", "limits": "There is no silicon channel, gate metal or fixed charge, and the layer was put at the interface by hand. The potentials have no explicit long-range electrostatics. PET-MAD's energies favour large dipoles more than r²SCAN's do, so it probably exaggerates differences between layers. The slab's free faces can set its gap. The melt's height is fixed by an assumed volume for each oxide, which the added thickness mostly repeats.", "note": "This is one small glass. Its step scatters from glass to glass by 0.6 to 1.2 V, depending on the layer, so only the mean of many is a prediction. A state's shares are as the DFT code divides it among the atoms, and another division would give other shares.", "zero_of_the_shifts": "The blank only adds HfO₂ to HfO₂, which should shift nothing, yet its vacuum step lies 0.26 ± 0.05 V from that of the stack with no layer, for an unknown cause. So the zero of these shifts is unsure by about that much, and those from the blank were mostly more negative than the measured ones.", "threshold_shift_of_all_cells_V": {"mean": -0.347, "standard_error": 0.082, "cells": 127, "mean_from_the_stack_with_no_layer": -0.082}, "r2SCAN": {"vacuum_step_hafnia_less_silica_eV": -1.154, "slab_gap_eV": 4.506, "highest_filled_state_shares": {"O": 0.95, "Si": 0.0, "Hf": 0.05, "P": 0.0, "Zr": 0.0}, "lowest_empty_state_shares": {"O": 0.39, "Si": 0.0, "Hf": 0.61, "P": 0.0, "Zr": 0.0}, "threshold_shift_V": -0.122, "largest_force_left_eV_per_angstrom": 0.093, "dopants": {"P": {"effective_coordination_number": 3.96, "oxygen_bond_angstrom": 1.541, "share_of_its_oxygens_on_Si": 0.0, "share_of_its_oxygens_on_Hf": 0.67}, "Zr": {"effective_coordination_number": 4.49, "oxygen_bond_angstrom": 2.026, "share_of_its_oxygens_on_Si": 0.59, "share_of_its_oxygens_on_Hf": 0.0}}, "Si_O_Si_bridges": 42, "oxygens_on_one_Si": 12, "O_O_bonds": 0}, "structure_from_the_learned_potentials": {"cell_angstrom": [10.5, 10.5, 30.0], "elements": "O O O O O O Si O Si Si Si O O O O O Si Si Si O O O O O O Si Si Si O O O Si O O O O Si O O O O Si O O O O Si Si O O Si Si O O Si O O O O O Si Si Si Si O O O Si O O O Si O O Hf O O Hf Hf Hf O O O Hf O O O O Hf O O O Hf O O Hf O O O O Hf O Hf O O Hf O O O O O O Hf Hf Hf O Hf Hf O O O Hf Hf O Hf O O O Hf O Hf O O O O O O O O Hf Hf O O Hf O P Zr O O Zr O O O Zr O Zr P O O O O P O O P O O O O O", "tags": "01000110010010111010110110011101111010000110111101110000110000011010101022221112112112212212212122211122122221112211111112221112121121212122221111111111111111111111111111", "positions_angstrom": [[2.609, 7.785, 8.333], [7.221, 5.282, 11.056], [5.663, 5.964, 8.55], [4.306, 8.141, 6.385], [8.296, 1.01, 6.222], [9.181, 6.29, 11.85], [9.637, 10.33, 12.373], [8.242, 5.737, 7.545], [5.286, 4.387, 8.484], [5.686, 1.807, 16.426], [10.488, 8.053, 6.499], [6.395, 3.799, 7.474], [0.514, 4.906, 12.15], [2.153, 3.563, 5.765], [2.681, 3.385, 12.38], [1.399, 9.886, 9.32], [2.047, 4.642, 11.644], [8.825, 5.439, 6.059], [1.276, 8.249, 9.161], [3.838, 4.085, 7.822], [5.312, 3.856, 10.046], [4.971, 5.943, 11.721], [0.274, 1.742, 6.055], [9.758, 4.094, 10.093], [7.118, 8.024, 12.026], [6.728, 1.001, 6.552], [0.624, 3.317, 6.299], [4.106, 10.036, 11.655], [7.891, 7.232, 9.659], [9.808, 0.085, 10.778], [6.477, 1.127, 8.18], [5.721, 0.196, 9.336], [5.604, 0.669, 15.259], [6.832, 10.079, 10.356], [6.023, 3.671, 12.76], [6.797, 8.0, 7.569], [0.658, 3.538, 9.436], [1.538, 8.068, 5.981], [9.853, 0.628, 8.249], [2.889, 5.972, 6.31], [6.051, 10.086, 6.128], [3.958, 6.991, 12.406], [0.905, 1.983, 9.865], [4.785, 4.361, 5.405], [4.488, 0.513, 10.407], [1.904, 4.402, 10.049], [5.804, 4.566, 11.458], [0.26, 0.51, 9.567], [9.567, 6.902, 5.761], [2.274, 1.957, 19.792], [6.909, 9.653, 11.932], [7.774, 6.809, 11.188], [9.976, 4.324, 5.729], [4.895, 9.647, 8.449], [7.15, 6.618, 8.362], [6.222, 2.207, 5.568], [5.462, 10.004, 12.648], [1.014, 7.639, 10.614], [7.487, 4.775, 5.296], [0.604, 3.731, 7.853], [3.409, 4.463, 6.288], [5.507, 8.925, 7.131], [6.265, 3.812, 5.854], [9.476, 4.615, 11.612], [3.856, 8.41, 11.524], [0.049, 7.833, 8.151], [8.718, 3.613, 12.556], [2.859, 7.511, 6.749], [2.567, 6.132, 12.107], [9.984, 9.557, 6.15], [8.033, 0.02, 12.672], [9.77, 0.587, 6.642], [8.927, 3.697, 22.69], [1.934, 8.948, 22.697], [7.178, 10.362, 23.176], [3.678, 1.302, 24.704], [0.201, 4.941, 21.135], [3.767, 0.739, 19.093], [1.734, 3.742, 20.588], [5.429, 2.449, 24.278], [3.473, 9.103, 15.983], [7.55, 7.924, 19.939], [3.683, 8.993, 24.655], [0.453, 0.882, 19.43], [3.047, 0.267, 12.626], [1.931, 6.226, 22.888], [7.18, 6.552, 24.7], [0.411, 7.594, 20.776], [7.179, 5.111, 23.174], [1.93, 3.698, 22.693], [7.415, 2.789, 20.105], [5.432, 3.695, 22.691], [3.679, 10.361, 23.179], [2.72, 1.35, 14.966], [8.929, 8.946, 22.694], [8.913, 4.107, 20.491], [0.181, 6.552, 24.702], [5.428, 0.974, 22.89], [7.18, 1.303, 24.7], [0.688, 5.985, 14.516], [7.661, 6.791, 18.243], [9.219, 3.384, 17.673], [8.928, 2.449, 24.275], [3.681, 3.744, 24.649], [3.713, 7.578, 20.521], [1.932, 7.697, 24.28], [1.93, 0.976, 22.889], [0.179, 1.304, 24.702], [3.681, 6.55, 24.7], [10.38, 2.538, 20.394], [5.464, 9.993, 19.023], [3.599, 4.526, 21.009], [0.18, 10.363, 23.178], [3.68, 5.111, 23.174], [9.322, 8.641, 20.637], [2.069, 10.004, 19.031], [5.486, 3.87, 20.497], [7.496, 3.447, 14.225], [7.083, 5.028, 21.1], [1.799, 8.251, 13.83], [6.351, 5.869, 16.943], [5.43, 7.698, 24.276], [1.93, 2.449, 24.278], [0.179, 8.994, 24.653], [5.433, 8.614, 20.467], [3.763, 10.096, 21.028], [5.115, 1.943, 20.048], [8.93, 0.973, 22.887], [2.127, 8.672, 20.621], [5.428, 8.946, 22.691], [8.961, 1.388, 16.813], [8.786, 5.517, 19.082], [5.43, 6.223, 22.885], [8.952, 0.782, 18.865], [7.177, 8.995, 24.65], [6.076, 3.183, 15.68], [7.18, 3.746, 24.652], [7.2, 10.192, 21.052], [0.177, 3.745, 24.649], [0.179, 5.113, 23.175], [8.93, 7.698, 24.279], [8.93, 6.225, 22.888], [0.158, 10.215, 21.041], [6.983, 0.953, 19.52], [0.609, 2.028, 17.406], [0.241, 3.545, 17.612], [2.589, 7.473, 15.467], [8.999, 4.756, 14.962], [3.789, 6.287, 17.0], [3.963, 10.39, 14.611], [5.548, 7.144, 18.745], [0.844, 8.031, 16.679], [8.44, 1.936, 15.025], [0.623, 7.282, 12.567], [10.099, 9.003, 18.686], [1.723, 1.924, 13.424], [5.045, 5.976, 17.787], [9.884, 8.784, 12.701], [0.57, 4.534, 16.434], [4.386, 1.613, 17.387], [9.812, 10.059, 16.452], [0.024, 4.675, 14.94], [1.059, 4.22, 18.681], [0.112, 0.841, 13.134], [10.077, 8.706, 17.163], [4.12, 7.164, 13.989], [0.569, 3.403, 14.317], [4.983, 4.711, 18.676], [8.828, 7.804, 16.958], [6.986, 1.372, 17.394]]}, "structure_after_r2SCAN": {"cell_angstrom": [10.5, 10.5, 30.0], "elements": "O O O O O O Si O Si Si Si O O O O O Si Si Si O O O O O O Si Si Si O O O Si O O O O Si O O O O Si O O O O Si Si O O Si Si O O Si O O O O O Si Si Si Si O O O Si O O O Si O O Hf O O Hf Hf Hf O O O Hf O O O O Hf O O O Hf O O Hf O O O O Hf O Hf O O Hf O O O O O O Hf Hf Hf O Hf Hf O O O Hf Hf O Hf O O O Hf O Hf O O O O O O O O Hf Hf O O Hf O P Zr O O Zr O O O Zr O Zr P O O O O P O O P O O O O O", "tags": "01000110010010111010110110011101111010000110111101110000110000011010101022221112112112212212212122211122122221112211111112221112121121212122221111111111111111111111111111", "positions_angstrom": [[2.609, 7.785, 8.333], [7.35, 5.286, 11.044], [5.663, 5.964, 8.55], [4.306, 8.141, 6.385], [8.296, 1.01, 6.222], [9.29, 6.354, 11.811], [9.753, 10.379, 12.381], [8.242, 5.737, 7.545], [5.286, 4.387, 8.484], [5.989, 2.083, 16.426], [10.488, 8.053, 6.499], [6.395, 3.799, 7.474], [0.63, 4.96, 12.1], [2.153, 3.563, 5.765], [2.793, 3.432, 12.314], [1.438, 9.923, 9.236], [2.149, 4.688, 11.578], [8.825, 5.439, 6.059], [1.287, 8.287, 9.132], [3.838, 4.085, 7.822], [5.38, 3.866, 10.045], [5.119, 5.987, 11.655], [0.274, 1.742, 6.055], [9.828, 4.152, 10.063], [7.233, 8.058, 12.026], [6.728, 1.001, 6.552], [0.624, 3.317, 6.299], [4.213, 10.07, 11.67], [7.904, 7.255, 9.64], [9.901, 0.053, 10.775], [6.477, 1.127, 8.18], [5.752, 0.185, 9.328], [5.884, 0.962, 15.244], [6.881, 10.068, 10.333], [6.165, 3.716, 12.76], [6.797, 8.0, 7.569], [0.709, 3.554, 9.426], [1.538, 8.068, 5.981], [9.853, 0.628, 8.249], [2.889, 5.972, 6.31], [6.051, 10.086, 6.128], [4.085, 7.005, 12.353], [0.932, 1.998, 9.856], [4.785, 4.361, 5.405], [4.562, 0.546, 10.416], [1.974, 4.413, 9.994], [5.921, 4.58, 11.442], [0.296, 0.528, 9.542], [9.567, 6.902, 5.761], [2.641, 2.434, 19.791], [7.021, 9.683, 11.914], [7.862, 6.835, 11.172], [9.976, 4.324, 5.729], [4.895, 9.647, 8.449], [7.15, 6.618, 8.362], [6.222, 2.207, 5.568], [5.584, 10.059, 12.655], [1.069, 7.716, 10.601], [7.487, 4.775, 5.296], [0.604, 3.731, 7.853], [3.409, 4.463, 6.288], [5.507, 8.925, 7.131], [6.265, 3.812, 5.854], [9.586, 4.688, 11.575], [3.997, 8.45, 11.514], [0.049, 7.833, 8.151], [8.879, 3.666, 12.532], [2.859, 7.511, 6.749], [2.697, 6.172, 12.0], [9.984, 9.557, 6.15], [8.14, 0.067, 12.641], [9.77, 0.587, 6.642], [9.281, 4.152, 22.65], [2.288, 9.403, 22.657], [7.532, 10.817, 23.135], [4.032, 1.757, 24.664], [0.555, 5.41, 21.078], [4.091, 1.142, 19.136], [2.103, 4.235, 20.546], [5.783, 2.904, 24.238], [3.793, 9.24, 15.823], [7.828, 8.303, 19.919], [4.037, 9.448, 24.615], [0.816, 1.38, 19.444], [3.191, 0.345, 12.643], [2.285, 6.681, 22.847], [7.534, 7.008, 24.659], [0.683, 8.084, 20.82], [7.533, 5.566, 23.134], [2.284, 4.153, 22.652], [7.789, 3.206, 20.052], [5.786, 4.15, 22.651], [4.033, 10.816, 23.138], [2.915, 1.504, 14.943], [9.283, 9.401, 22.653], [9.259, 4.559, 20.449], [0.535, 7.007, 24.661], [5.782, 1.429, 22.849], [7.534, 1.758, 24.66], [0.916, 6.104, 14.393], [7.977, 7.204, 18.182], [9.521, 3.683, 17.608], [9.282, 2.904, 24.235], [4.035, 4.199, 24.609], [4.008, 8.02, 20.481], [2.286, 8.152, 24.239], [2.284, 1.431, 22.849], [0.533, 1.759, 24.662], [4.035, 7.006, 24.66], [10.725, 2.997, 20.406], [5.798, 10.39, 19.034], [3.966, 4.986, 20.968], [0.534, 10.818, 23.138], [4.034, 5.566, 23.133], [9.594, 9.133, 20.569], [2.359, 10.45, 19.014], [5.858, 4.274, 20.473], [7.715, 3.587, 14.204], [7.438, 5.46, 21.056], [2.028, 8.329, 13.714], [6.684, 6.239, 16.9], [5.784, 8.153, 24.235], [2.284, 2.904, 24.237], [0.533, 9.449, 24.613], [5.754, 8.992, 20.438], [4.078, 10.534, 21.004], [5.485, 2.347, 20.037], [9.284, 1.428, 22.847], [2.403, 9.107, 20.602], [5.782, 9.401, 22.65], [9.289, 1.66, 16.802], [9.094, 5.896, 18.971], [5.784, 6.678, 22.845], [9.325, 1.072, 18.86], [7.531, 9.45, 24.61], [6.348, 3.477, 15.71], [7.534, 4.201, 24.611], [7.613, 10.606, 21.014], [0.531, 4.2, 24.608], [0.533, 5.568, 23.134], [9.284, 8.153, 24.238], [9.284, 6.68, 22.847], [0.51, 10.659, 20.994], [7.324, 1.361, 19.5], [0.948, 2.362, 17.401], [0.54, 3.87, 17.568], [2.846, 7.618, 15.384], [9.234, 4.914, 14.897], [4.106, 6.56, 16.96], [4.259, 10.641, 14.585], [5.837, 7.53, 18.672], [1.104, 8.263, 16.548], [8.663, 2.098, 15.014], [0.766, 7.369, 12.556], [10.319, 9.099, 18.586], [1.869, 1.987, 13.398], [5.379, 6.328, 17.741], [10.015, 8.853, 12.786], [0.861, 4.796, 16.347], [4.694, 1.926, 17.383], [10.156, 10.355, 16.428], [0.255, 4.818, 14.871], [1.337, 4.596, 18.615], [0.233, 0.93, 13.088], [10.344, 8.947, 17.048], [4.271, 7.103, 13.934], [0.771, 3.505, 14.316], [5.357, 5.076, 18.65], [9.069, 8.111, 16.739], [7.31, 1.646, 17.378]]}, "run_times": ["melt and quench of 2 cells with the learned potential PET-MAD, 64 runs (170 atoms): 2,089 to 5,265 s each on 4 vCPUs (AMD EPYC, Intel Xeon).", "r²SCAN relaxation, 128 runs (170 atoms): 126 to 1,198 s each on 16 vCPUs (AMD EPYC, Intel Xeon).", "HSE06 single point, 4 runs (170 atoms): 763 to 935 s each on 16 vCPUs (Intel Xeon)."]}